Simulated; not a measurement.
{"formula": "Ca2Cu6Sb5", "space_group": "I4/mmm", "property": "electric field gradients and quadrupole couplings", "method": {"name": "r²SCAN", "program": "dft", "known_error": "In our tests on 74 crystals, 83 quadrupole couplings of various elements lay typically 10% from the measured ones, and within 25% four times in five, though small ones can be far off."}, "notes": ["The gradients are for atoms at rest. Vzz is the tensor's principal value of largest size. A coupling is the size of eQVzz/h, for the isotope's tabulated quadrupole moment Q (Stone, IAEA, INDC(NDS)-0833, 2021). A site's number counts its element's sites in the structure's order.", "Spin–orbit coupling is left out, which can move the gradients at and beside Sb. In our tests it moved some heavy elements' by next to nothing, and Bi's in Bi₂Se₃ by over half."], "caution": "Some of these results are doubtful; see the notes after them.", "structure": {"cell": {"a": 4.426, "c": 27.895}, "sites": [["Ca", "4e", 0, 0, 0.1439], ["Cu", "4d", 0, 0.5, 0.25], ["Cu", "8g", 0, 0.5, 0.0506], ["Sb", "2a", 0, 0, 0], ["Sb", "4e", 0, 0, 0.2989], ["Sb", "4e", 0, 0, 0.4012]], "relaxed_in": "r²SCAN", "starting_structure": "a calculated one from the Open Quantum Materials Database"}, "values": {"sites": {"Ca": {"Vzz_1e21_V_per_m2": 0.18, "asymmetry": 0.0, "isotope": "43Ca", "quadrupole_coupling_size_MHz": 0.178, "highest_NQR_line_MHz": 0.038}, "Cu1": {"Vzz_1e21_V_per_m2": -0.73, "asymmetry": 0.0, "Vzz_axis": "along c", "isotope": "63Cu", "quadrupole_coupling_size_MHz": 3.89, "highest_NQR_line_MHz": 1.94}, "Cu2": {"Vzz_1e21_V_per_m2": 1.07, "asymmetry": 0.2, "Vzz_axis": "at right angles to c", "isotope": "63Cu", "quadrupole_coupling_size_MHz": 5.71, "highest_NQR_line_MHz": 2.87}, "Sb1": {"Vzz_1e21_V_per_m2": null}, "Sb2": {"Vzz_1e21_V_per_m2": 26.7, "asymmetry": 0.0, "isotope": "121Sb", "quadrupole_coupling_size_MHz": 350, "highest_NQR_line_MHz": 105}, "Sb3": {"Vzz_1e21_V_per_m2": 27.5, "asymmetry": 0.0, "isotope": "121Sb", "quadrupole_coupling_size_MHz": 361, "highest_NQR_line_MHz": 108}}}, "ground_state": {"method": "r²SCAN", "program": "dft", "energy_above_hull_meV_per_atom": 105, "magnetic_order": "none"}, "notes_on_the_results": {"notes": ["In 10²¹ V/m², Vzz comes out as −0.56 (asymmetry 0.00) at Sb1. That isn't given as a value, since it changes much with the k-points.", "By Löwdin's projections, Cu1's d orbitals hold 9.80 electrons, and dxy + dx²−y² − (dxz + dyz)/2 − dz² is 0.00, with z along the axis of Vzz; Cu2's d orbitals hold 9.80 electrons, and dxy + dx²−y² − (dxz + dyz)/2 − dz² is 0.00, with z along the axis of Vzz. These counts move charge from anions to cations, so they compare only between sites with like neighbours, and to about 0.03 electron. A positive imbalance makes Vzz more positive, but uneven p orbitals, which aren't counted, often outweigh it.", "At Ca, Sb2 and Sb3, a coarser mesh of k-points may change the gradient by up to a quarter, or by 0.04 × 10²¹ V/m² where it is small."]}, "run_times": {"this_property": ["r²SCAN single point with electric field gradients (13 atoms, 675 k-points): 22 s on 16 vCPUs (Intel Xeon).", "r²SCAN single point with electric field gradients (13 atoms, 324 k-points): 32 s on 4 vCPUs (Intel Xeon).", "r²SCAN single point (13 atoms, 324 k-points): 80 s on 4 vCPUs (Intel Xeon).", "Together these used 13 vCPU-minutes."]}}